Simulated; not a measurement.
{"formula": "Ni5Ru", "space_group": "Cmmm", "property": "plasma frequency and Fermi velocity", "method": {"name": "r²SCAN", "program": "The DFT code and BoltzTraP2 26.3.1", "known_error": "In our tests on 28 metals, its plasma frequencies missed the measured ones by 13% in the median and were mostly too high, most of all in the magnets Fe and FeSn, at 1.7 and 2.6 times the measured."}, "notes": ["BoltzTraP2 interpolated the bands from 9078 irreducible k-points. The sums over the Fermi surface are at 300 K, without spin–orbit coupling. The plasma frequency is Drude's, unscreened. All electrons are taken to have one mean free path λ, which isn't calculated. Correlations that make electrons heavier are left out.", "These are the figures of the magnetic order that is given, and can change much with that order.", "The remaining notes are on the crystal's structure and ground state.", "r²SCAN can give a metal moments that are too large, or that the real one lacks, and can choose the wrong order."], "caution": "The crystal's structure or ground state is in some doubt; see the notes after the results.", "values": {"plasma_frequency_eV": 5.09, "rms_fermi_velocity_1e5_m_per_s": 3.78, "resistivity_times_mean_free_path_1e-16_ohm_m2": 9.34, "lowest_plasma_frequency_eV": 4.82, "highest_plasma_frequency_eV": 5.53, "resistivity_times_mean_free_path_along_best_axis_1e-16_ohm_m2": 8.43, "resistivity_times_mean_free_path_along_worst_axis_1e-16_ohm_m2": 11.8, "spin_polarisation_of_current_percent": 44}, "structure": {"cell": {"a": 3.574, "b": 10.601, "c": 3.564}, "sites": [["Ni", "2a", 0, 0, 0], ["Ni", "4i", 0, 0.3302, 0], ["Ni", "4j", 0, 0.1669, 0.5], ["Ru", "2c", 0.5, 0, 0.5]], "relaxed_in": "r²SCAN", "starting_structure": "a calculated one from the Alexandria database"}, "ground_state": {"method": "r²SCAN", "program": "dft", "energy_above_hull_meV_per_atom": 63, "magnetic_order": "ferromagnetic"}, "notes_on_the_results": {"notes": ["The plasma frequency is 5.53 eV along a, 4.88 along c and 4.82 along b, with a root mean square of 5.09.", "The resistivity times λ is 8.43 × 10⁻¹⁶ Ω m² along a, 8.48 along c and 11.8 along b, with a harmonic mean of 9.34.", "The mean plasma frequency is 4.31 eV for the majority spin and 2.70 eV for the minority spin, which add in squares. In these sums the two spins have 0.15 and 0.63 states per eV and atom, with root-mean-square velocities of 7.29 and 2.23 × 10⁵ m/s. With one relaxation time, the current's spin polarisation is 44%, in favour of the majority spin.", "The remaining notes are on the crystal's structure and ground state.", "The ground state leaves out spin–orbit coupling, which is strong on Ru, and can change or remove the moments, and with them the order and any gap."]}, "run_times": {"this_property": ["r²SCAN single point with band energies, 30 runs (6 atoms, 1,344 k-points, spin-polarised): from 8 s (bands at 170 k-points) to 38 s (bands at 567 k-points) on 16 vCPUs, summing to 10 min.", "BoltzTraP2, band interpolation and Boltzmann transport, 3 runs (6 atoms): from 28 s (15 bands, 170 irreducible k-points) to 38 s (15 bands, 1,156 irreducible k-points) on 4 vCPUs (Intel Xeon), summing to 1.7 min.", "BoltzTraP2, band interpolation and Boltzmann transport, 2 runs (6 atoms, 16 bands): 62 s (3,284 irreducible k-points) and 5.8 min (9,078 irreducible k-points) on 32 vCPUs (AMD EPYC).", "Together these used 6.5 vCPU-hours."]}}